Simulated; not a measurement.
{"formula": "Nb2Cr3Si3", "space_group": "Amm2", "property": "orbital make-up of the electronic states", "method": {"name": "r²SCAN, with Löwdin's projections of the states", "program": "our DFT code", "known_error": "In our tests on 61 crystals, our DFT code and VASP agreed within 0.05 eV on a centre and 1 point on a share nine times in ten, but another choice of orbitals often changes a share by 10 to 60% of itself, and typically moves a centre by 0.1 eV, or by 0.3 for an early metal's d and 0.7 for a metal's p."}, "notes": ["Our DFT code projects the states on free atoms' orbitals, made orthogonal by Löwdin's method, and our own script averages over energy, so counts and shares are approximate.", "A shell's centre is the mean energy of the middle 80% of its filled states, over all its element's atoms, and its marks are the means around their 10% and 90% points. Its count includes its share of the bonds, so a formally empty shell has one too.", "Energies are from the Fermi level, and states are counted down to −17 eV. A shell may have gaps between its marks, so its centre is a mean and needn't be a level. Weight in a distant band can pull a mark far out, and the centre too.", "Densities of states are of both spins, and are converged to about 5%, except beside narrow peaks and in dips. Those at the Fermi level are averaged over about 0.1 eV, so beside a steep edge they take in its tail.", "The rest of the states lies in shells that aren't named, such as most elements' outer s, or in no orbital, as between the atoms. Most metals' empty p shells aren't projected on, so their neighbours' counts and shares take in part of that weight.", "The remaining notes are on the crystal's structure and ground state.", "r²SCAN puts the magnetic metals Cr, Fe and Co too low in energy beside many of their compounds, so one that has been made can seem unstable, most of all where that element is among its competing phases.", "A non-collinear magnetic order, of which none was calculated, may be lower.", "r²SCAN can give a metal moments that are too large, or that the real one lacks, and can choose the wrong order.", "r²SCAN's large moments on Cr made several metals' volumes over 5% too large in our tests."], "caution": "The crystal's structure or ground state is in some doubt; see the notes after the results.", "values": {"filled_shells": {"Nb 4d": {"electrons_per_atom": 4.4, "centre_eV": -2.53, "lower_mark_eV": -6.2, "upper_mark_eV": -0.5}, "Cr 3d": {"electrons_per_atom": 5.2, "centre_eV": -2.27, "lower_mark_eV": -4.9, "upper_mark_eV": -0.5}, "Si 3p": {"electrons_per_atom": 2.9, "centre_eV": -3.97, "lower_mark_eV": -6.9, "upper_mark_eV": -1.8}}, "states_at_the_fermi_level_per_eV_per_atom": 0.68, "mean_states_per_eV_per_atom_in_ranges_from_the_fermi_level": {"−1.5 to 0 eV": 0.71, "−0.3 to 0 eV": 0.64, "0 to 0.3 eV": 0.63, "0 to 1.5 eV": 0.81}, "shares_at_the_fermi_level_percent": {"Cr 3d": 54, "Nb 4d": 33, "Si 3p": 7, "the rest": 6}, "states_at_the_fermi_level_per_eV_per_atom_of_its_element": {"Nb 4d": 0.89, "Cr 3d": 0.97, "Si 3p": 0.13}}, "structure": {"cell": {"a": 4.89, "b": 12.668, "c": 7.188}, "sites": [["Nb", "2a", 0, 0, 0], ["Nb", "2b", 0.5, 0, 0.4697], ["Nb", "4d", 0, 0.1238, 0.3553], ["Cr", "4e", 0.5, 0.1253, 0.1062], ["Cr", "8f", 0.254, 0.1651, 0.7329], ["Si", "2a", 0, 0, 0.641], ["Si", "2b", 0.5, 0, 0.8361], ["Si", "4d", 0, 0.2022, 0.0306], ["Si", "4e", 0.5, 0.2028, 0.4299]], "relaxed_in": "r²SCAN", "starting_structure": "a calculated one from the Materials Project"}, "ground_state": {"method": "r²SCAN", "program": "our DFT code", "energy_above_hull_meV_per_atom": 51, "magnetic_order": "antiferromagnetic"}, "notes_on_the_results": {"notes": ["Within 1.5 eV of the Fermi level the density of states, per eV and atom and averaged over about 0.1 eV, is highest (1.13) at +1.20 eV. Within 1.5 eV of the Fermi level it is lowest (0.55) at −0.60 eV.", "The remaining notes are on the crystal's structure and ground state.", "In its magnetic order, a distortion strains the crystal by up to 0.4% and shifts atoms by up to 0.04 Å, which is averaged out in the structure that is given."]}, "run_times": {"this_property": ["Our DFT code, r²SCAN single point with density of states (16 atoms, 252 k-points, 1,694-point k-mesh for the density of states, spin-polarised): 18 min on 16 vCPUs (Intel Xeon)."]}}